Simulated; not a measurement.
{"formula": "SrAl2O4", "space_group": "P6_3", "property": "vacancy", "of": {"defect": "Al vacancy", "charge": 0}, "method": {"name": "r²SCAN supercell, relaxed in a fixed cell", "program": "dft", "known_error": "In 25 pure metals the vacancy's energy was 0.3 eV from the measured one on average and up to 1.1 eV off, and five vacancies other than O's in compounds with a gap were 0.2 to 1.1 eV too low; no alloy or metallic compound was checked, and of magnetic compounds only two oxides, whose O vacancies were 0.3 and 0.9 eV too high."}, "notes": ["Only the neutral defect was calculated, though in a crystal with a gap a charged one may cost less.", "An element's sites are numbered in the order in which the structure lists them.", "The remaining notes are on the crystal's structure and ground state.", "A real form can lie above another if it is made at high pressure or temperature. DFT can also misrank two forms, as r²SCAN puts rutile above anatase, and hcp Co above bcc.", "The gap in r²SCAN is typically 20 to 30% too narrow, by our tests."], "caution": "The crystal's structure or ground state is in some doubt; see the notes after the results.", "structure": {"cell": {"a": 8.905, "c": 8.401}, "sites": [["Sr", "2a", 0, 0, 0], ["Sr", "2b", "1/3", "2/3", 0.0163], ["Sr", "2b", "1/3", "2/3", 0.478], ["Al", "6c", 0.016, 0.3391, 0.3122], ["Al", "6c", 0.0201, 0.3364, 0.7045], ["O", "6c", 0.0935, 0.5514, 0.2397], ["O", "6c", 0.0948, 0.3677, 0.5079], ["O", "6c", 0.1113, 0.231, 0.2202], ["O", "6c", 0.2081, 0.418, 0.8214]], "relaxed_in": "r²SCAN", "starting_structure": "a calculated one from the Materials Project"}, "values": {"formation_energy_with_its_atom_put_in_its_element_eV": null, "element_as": null, "change_of_net_moment_muB": null}, "ground_state": {"method": "r²SCAN", "program": "dft", "energy_above_hull_meV_per_atom": 7, "magnetic_order": "none"}, "notes_on_the_results": {"notes": ["Its energy isn't settled. Of the 90 atoms over 5.0 Å away, it moves 9 by more than the 0.5 Å that is allowed. The largest such move is O's 0.98 Å, so the supercell may be too small for it, or the crystal unstable. In a supercell of 126 atoms that repeats every 12.2 Å, the calculation gave 11.77 eV for the vacancy on Al2, against fcc Al (space group Fm-3m). The cell's net moment changed by 1.00 μB. A lone vacancy's energy in this crystal may be very different, so nothing here counts as a value. A learned potential (PET-OMat) gave DFT its first guess. Eight further starting structures for DFT had a new bond between two of the vacancy's anions. One of those gave the lowest form.", "The remaining notes are on the crystal's structure and ground state.", "The crystal lies 7 meV per atom above another structure of this formula, a measured one (COD 2002284) in space group P2_1."]}, "run_times": {"this_property": ["The learned potential PET-OMat, relaxations of a supercell with a vacancy (125 atoms, 2 defect positions): 3.6 min on 16 vCPUs (Intel Xeon).", "r²SCAN relaxation in a fixed cell, 29 runs (4 k-points): from 71 s (125 atoms, 9 steps) to 5.5 min (125 atoms, spin-polarised, 12 steps) on 16 vCPUs (AMD EPYC), summing to 72 min.", "r²SCAN single point, 33 runs: from 22 s (42 atoms, 81 k-points) to 6.2 min (125 atoms, 3×3×3 k-mesh, spin-polarised) on 16 vCPUs (AMD EPYC), summing to 42 min.", "r²SCAN single point (42 atoms, 12 k-points): 15 s on 4 vCPUs (AMD EPYC).", "Together these used 31 vCPU-hours.", "Its runs, timed or not, include those on the perfect crystal, but not any shared ones behind its element's energy."]}}